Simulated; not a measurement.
{"material": "amorphous Ta₀.₆Dy₀.₄O₂.₁ on GaN", "family": "amorphous insulators on GaN and silicon carbide", "design": {"channel": "GaN", "host": "Ta", "guest": "Dy", "share": 0.4, "nitrogen": 0}, "what": "one periodic stack of amorphous Ta₀.₆Dy₀.₄O₂.₁ and GaN(0001), with two interfaces", "formula": "Dy13Ga120Ta19H18N120O76", "method": "Quenched from the melt with the learned potential PET-MAD, and partly relaxed in r²SCAN (our DFT code) with the channel's inner planes held. The barriers use this stack's line-up, HSE06 edges for the channel, and dielectric-dependent PBE0 edges for the vibrating glass. The channel is two mirrored halves, whose backs are capped with hydrogen and face each other across a gap.", "check_against_measurements": {"summary": "Barriers for holes were compared with 18 photoemission values from three groups, mostly of simple oxides on GaN. A change of insulator within one group's values was 0.63 eV off, against 1.03 eV for predicting no change, but among the metal oxides alone it was hardly better than predicting no change. Barriers for electrons failed the same check (1.6 eV off, no better than no change), and oxynitrides, the interface's own dipole and the other properties are unchecked.", "properties": {"barrier for holes": {"bar": "missed, with an error in a change of 0.63 eV, where 0.5 was allowed and predicting no change gives 1.03", "least_change_taken_as_resolved": "0.65 eV"}}, "failed": {"barrier for electrons": "an error in a change of 1.63 eV, against a bar of 0.50 and 1.60 for predicting no change"}}, "known_limit": "Against 12 measured cases on GaN and SiC, ten of this method's conduction edges were within about 0.8 eV, as often high as low. MgO's was about 3 eV too low, and that of an oxide of Al and Ti 1.5 eV too high. So a change in the barrier for electrons between insulators was no better than predicting none. Where our DFT code holds a lanthanide's 4f shell in the core, it uses pslibrary's PAW files with an added f projector. That projector was set by agreement with VASP, so a repeat in VASP isn't wholly independent.", "caveats": ["The learned potential treated Dy as Y. DFT has Dy with its 4f shell in the core, so the edges leave out any 4f levels.", "By our own rule, a cell is partly crystallised if its cations' strongest Bragg peak is over half a perfect crystal's. Glassy ones have 0.15 to 0.4 of it, and some lie between.", "The hybrid's gaps of these glasses can miss those of real films by about 2 eV either way. Silica's is 9.9 eV against a measured 8.9 (Afanas'ev and Stesmans, 2000), and MgO's barriers on GaN are 2.3 eV for holes and 0.1 for electrons, against a measured 1.2 and 2.8 (Supardan and colleagues, 2019)."], "against_photoemission": "This very pair wasn't compared. In the check's Ta₂O₅ on GaN, the insulator's conduction edge over the channel's valence edge is 0.78 eV above one group's measured value, and the barrier for holes is 0.44 eV above one group's measured value. This design may miss by another amount.", "quench_ps": 13.8, "partly_crystallised": false, "strongest_bragg_peak_of_the_cations": 0.268, "barriers_ev": {"electrons": 1.821, "holes": 0.979}, "r2scan_gap_at_one_k_point_ev": 2.425, "largest_force_left_ev_angstrom": 0.095, "structure_from_learned_potential": {"lattice_angstrom": [[9.567, 5.524, 0.0], [-9.567, 5.524, 0.0], [0.0, 0.0, 45.345]], "sites_fractional": [["Ga", 0.9945, 0.5017, 0.6216], ["Ga", 0.171, 0.8334, 0.6204], ["Ga", 0.0021, 0.0057, 0.6204], ["Ga", 0.1672, 0.3395, 0.6176], ["Ga", 0.3371, 0.6699, 0.6178], ["Ga", 0.3326, 0.1723, 0.6179], ["Ga", 0.5008, 0.5019, 0.6158], ["Ga", 0.666, 0.8393, 0.6184], ["Ga", 0.4998, 0.0089, 0.6163], ["Ga", 0.6698, 0.34, 0.6172], ["Ga", 0.8302, 0.6712, 0.6181], ["Ga", 0.8347, 0.1695, 0.6176], ["N", 0.165, 0.6643, 0.6059], ["N", 0.3292, 0.003, 0.6046], ["N", 0.165, 0.1703, 0.6044], ["N", 0.3332, 0.5033, 0.6034], ["N", 0.4995, 0.8394, 0.604], ["N", 0.5001, 0.3344, 0.6035], ["N", 0.6662, 0.6733, 0.6039], ["N", 0.8367, 0.0027, 0.6045], ["N", 0.6704, 0.1735, 0.6033], ["N", 0.836, 0.5079, 0.604], ["N", 0.004, 0.838, 0.607], ["N", 0.9995, 0.3393, 0.6053], ["Ga", 0.1656, 0.6656, 0.5623], ["Ga", 0.3322, 0.0001, 0.5615], ["Ga", 0.166, 0.1667, 0.5615], ["Ga", 0.3329, 0.5003, 0.5608], ["Ga", 0.5002, 0.8338, 0.5612], ["Ga", 0.5, 0.3329, 0.5608], ["Ga", 0.6672, 0.6679, 0.5611], ["Ga", 0.8343, 0.0003, 0.5615], ["Ga", 0.6676, 0.1679, 0.5608], ["Ga", 0.8345, 0.5011, 0.5614], ["Ga", 0.0011, 0.8345, 0.5625], ["Ga", 0.9999, 0.3347, 0.5619], ["N", 0.0, 0.5, 0.5474], ["N", 0.1667, 0.8333, 0.5474], ["N", 0.0, 0.0, 0.5474], ["N", 0.1667, 0.3333, 0.5474], ["N", 0.3333, 0.6667, 0.5474], ["N", 0.3333, 0.1667, 0.5474], ["N", 0.5, 0.5, 0.5474], ["N", 0.6667, 0.8333, 0.5474], ["N", 0.5, 0.0, 0.5474], ["N", 0.6667, 0.3333, 0.5474], ["N", 0.8333, 0.6667, 0.5474], ["N", 0.8333, 0.1667, 0.5474], ["Ga", 0.0, 0.5, 0.5042], ["Ga", 0.1667, 0.8333, 0.5042], ["Ga", 0.0, 0.0, 0.5042], ["Ga", 0.1667, 0.3333, 0.5042], ["Ga", 0.3333, 0.6667, 0.5042], ["Ga", 0.3333, 0.1667, 0.5042], ["Ga", 0.5, 0.5, 0.5042], ["Ga", 0.6667, 0.8333, 0.5042], ["Ga", 0.5, 0.0, 0.5042], ["Ga", 0.6667, 0.3333, 0.5042], ["Ga", 0.8333, 0.6667, 0.5042], ["Ga", 0.8333, 0.1667, 0.5042], ["N", 0.1667, 0.6667, 0.4901], ["N", 0.3333, 1.0, 0.4901], ["N", 0.1667, 0.1667, 0.4901], ["N", 0.3333, 0.5, 0.4901], ["N", 0.5, 0.8333, 0.4901], ["N", 0.5, 0.3333, 0.4901], ["N", 0.6667, 0.6667, 0.4901], ["N", 0.8333, 1.0, 0.4901], ["N", 0.6667, 0.1667, 0.4901], ["N", 0.8333, 0.5, 0.4901], ["N", 0.0, 0.8333, 0.4901], ["N", 1.0, 0.3333, 0.4901], ["Ga", 0.1667, 0.6667, 0.4469], ["Ga", 0.3333, 1.0, 0.4469], ["Ga", 0.1667, 0.1667, 0.4469], ["Ga", 0.3333, 0.5, 0.4469], ["Ga", 0.5, 0.8333, 0.4469], ["Ga", 0.5, 0.3333, 0.4469], ["Ga", 0.6667, 0.6667, 0.4469], ["Ga", 0.8333, 1.0, 0.4469], ["Ga", 0.6667, 0.1667, 0.4469], ["Ga", 0.8333, 0.5, 0.4469], ["Ga", 0.0, 0.8333, 0.4469], ["Ga", 1.0, 0.3333, 0.4469], ["N", 0.0, 0.5, 0.4328], ["N", 0.1667, 0.8333, 0.4328], ["N", 0.0, 0.0, 0.4328], ["N", 0.1667, 0.3333, 0.4328], ["N", 0.3333, 0.6667, 0.4328], ["N", 0.3333, 0.1667, 0.4328], ["N", 0.5, 0.5, 0.4328], ["N", 0.6667, 0.8333, 0.4328], ["N", 0.5, 0.0, 0.4328], ["N", 0.6667, 0.3333, 0.4328], ["N", 0.8333, 0.6667, 0.4328], ["N", 0.8333, 0.1667, 0.4328], ["Ga", 0.0, 0.5, 0.3897], ["Ga", 0.1667, 0.8333, 0.3897], ["Ga", 0.0, 0.0, 0.3897], ["Ga", 0.1667, 0.3333, 0.3897], ["Ga", 0.3333, 0.6667, 0.3897], ["Ga", 0.3333, 0.1667, 0.3897], ["Ga", 0.5, 0.5, 0.3897], ["Ga", 0.6667, 0.8333, 0.3897], ["Ga", 0.5, 0.0, 0.3897], ["Ga", 0.6667, 0.3333, 0.3897], ["Ga", 0.8333, 0.6667, 0.3897], ["Ga", 0.8333, 0.1667, 0.3897], ["N", 0.1667, 0.6667, 0.3755], ["N", 0.3333, 1.0, 0.3755], ["N", 0.1667, 0.1667, 0.3755], ["N", 0.3333, 0.5, 0.3755], ["N", 0.5, 0.8333, 0.3755], ["N", 0.5, 0.3333, 0.3755], ["N", 0.6667, 0.6667, 0.3755], ["N", 0.8333, 1.0, 0.3755], ["N", 0.6667, 0.1667, 0.3755], ["N", 0.8333, 0.5, 0.3755], ["N", 0.0, 0.8333, 0.3755], ["N", 1.0, 0.3333, 0.3755], ["H", 0.3333, 1.0, 0.353], ["H", 0.1667, 0.1667, 0.353], ["H", 0.3333, 0.5, 0.353], ["H", 0.5, 0.8333, 0.353], ["H", 0.6667, 0.6667, 0.353], ["H", 0.6667, 0.1667, 0.353], ["H", 0.8333, 0.5, 0.353], ["H", 0.0, 0.8333, 0.353], ["H", 1.0, 0.3333, 0.353], ["Ga", 0.9993, 0.4987, 0.998], ["Ga", 0.1678, 0.8336, 0.9998], ["Ga", 0.9994, 0.9945, 0.0023], ["Ga", 0.1713, 0.3324, 0.9979], ["Ga", 0.3359, 0.666, 0.9996], ["Ga", 0.3343, 0.166, 0.0002], ["Ga", 0.5029, 0.5012, 0.0005], ["Ga", 0.6695, 0.8332, 0.0014], ["Ga", 0.5002, 0.001, 0.0035], ["Ga", 0.6674, 0.3301, 0.0014], ["Ga", 0.8321, 0.6645, 0.0029], ["Ga", 0.833, 0.1638, 0.9992], ["N", 0.1681, 0.6652, 0.0127], ["N", 0.3305, 0.9998, 0.0152], ["N", 0.1667, 0.1654, 0.0134], ["N", 0.334, 0.4991, 0.014], ["N", 0.5008, 0.8324, 0.0141], ["N", 0.5009, 0.3334, 0.0143], ["N", 0.6652, 0.6659, 0.0157], ["N", 0.8341, 0.9994, 0.0148], ["N", 0.6704, 0.1663, 0.0154], ["N", 0.8348, 0.4971, 0.0144], ["N", 0.0019, 0.8286, 0.0157], ["N", 0.0032, 0.3326, 0.012], ["Ga", 0.1667, 0.6664, 0.0565], ["Ga", 0.3321, 0.0001, 0.0578], ["Ga", 0.1671, 0.1673, 0.0569], ["Ga", 0.3333, 0.4998, 0.057], ["Ga", 0.4999, 0.8326, 0.0574], ["Ga", 0.5002, 0.3335, 0.0573], ["Ga", 0.6661, 0.6664, 0.0581], ["Ga", 0.8332, 0.0003, 0.0575], ["Ga", 0.6681, 0.167, 0.0579], ["Ga", 0.834, 0.4993, 0.0574], ["Ga", 0.0008, 0.8326, 0.058], ["Ga", 0.0007, 0.3334, 0.0561], ["N", 0.0, 0.5, 0.0714], ["N", 0.1667, 0.8333, 0.0714], ["N", 0.0, 0.0, 0.0714], ["N", 0.1667, 0.3333, 0.0714], ["N", 0.3333, 0.6667, 0.0714], ["N", 0.3333, 0.1667, 0.0714], ["N", 0.5, 0.5, 0.0714], ["N", 0.6667, 0.8333, 0.0714], ["N", 0.5, 0.0, 0.0714], ["N", 0.6667, 0.3333, 0.0714], ["N", 0.8333, 0.6667, 0.0714], ["N", 0.8333, 0.1667, 0.0714], ["Ga", 0.0, 0.5, 0.1146], ["Ga", 0.1667, 0.8333, 0.1146], ["Ga", 0.0, 0.0, 0.1146], ["Ga", 0.1667, 0.3333, 0.1146], ["Ga", 0.3333, 0.6667, 0.1146], ["Ga", 0.3333, 0.1667, 0.1146], ["Ga", 0.5, 0.5, 0.1146], ["Ga", 0.6667, 0.8333, 0.1146], ["Ga", 0.5, 0.0, 0.1146], ["Ga", 0.6667, 0.3333, 0.1146], ["Ga", 0.8333, 0.6667, 0.1146], ["Ga", 0.8333, 0.1667, 0.1146], ["N", 0.1667, 0.6667, 0.1287], ["N", 0.3333, 1.0, 0.1287], ["N", 0.1667, 0.1667, 0.1287], ["N", 0.3333, 0.5, 0.1287], ["N", 0.5, 0.8333, 0.1287], ["N", 0.5, 0.3333, 0.1287], ["N", 0.6667, 0.6667, 0.1287], ["N", 0.8333, 1.0, 0.1287], ["N", 0.6667, 0.1667, 0.1287], ["N", 0.8333, 0.5, 0.1287], ["N", 0.0, 0.8333, 0.1287], ["N", 1.0, 0.3333, 0.1287], ["Ga", 0.1667, 0.6667, 0.1718], ["Ga", 0.3333, 1.0, 0.1718], ["Ga", 0.1667, 0.1667, 0.1718], ["Ga", 0.3333, 0.5, 0.1718], ["Ga", 0.5, 0.8333, 0.1718], ["Ga", 0.5, 0.3333, 0.1718], ["Ga", 0.6667, 0.6667, 0.1718], ["Ga", 0.8333, 1.0, 0.1718], ["Ga", 0.6667, 0.1667, 0.1718], ["Ga", 0.8333, 0.5, 0.1718], ["Ga", 0.0, 0.8333, 0.1718], ["Ga", 1.0, 0.3333, 0.1718], ["N", 0.0, 0.5, 0.1859], ["N", 0.1667, 0.8333, 0.1859], ["N", 0.0, 0.0, 0.1859], ["N", 0.1667, 0.3333, 0.1859], ["N", 0.3333, 0.6667, 0.1859], ["N", 0.3333, 0.1667, 0.1859], ["N", 0.5, 0.5, 0.1859], ["N", 0.6667, 0.8333, 0.1859], ["N", 0.5, 0.0, 0.1859], ["N", 0.6667, 0.3333, 0.1859], ["N", 0.8333, 0.6667, 0.1859], ["N", 0.8333, 0.1667, 0.1859], ["Ga", 0.0, 0.5, 0.2291], ["Ga", 0.1667, 0.8333, 0.2291], ["Ga", 0.0, 0.0, 0.2291], ["Ga", 0.1667, 0.3333, 0.2291], ["Ga", 0.3333, 0.6667, 0.2291], ["Ga", 0.3333, 0.1667, 0.2291], ["Ga", 0.5, 0.5, 0.2291], ["Ga", 0.6667, 0.8333, 0.2291], ["Ga", 0.5, 0.0, 0.2291], ["Ga", 0.6667, 0.3333, 0.2291], ["Ga", 0.8333, 0.6667, 0.2291], ["Ga", 0.8333, 0.1667, 0.2291], ["N", 0.1667, 0.6667, 0.2432], ["N", 0.3333, 1.0, 0.2432], ["N", 0.1667, 0.1667, 0.2432], ["N", 0.3333, 0.5, 0.2432], ["N", 0.5, 0.8333, 0.2432], ["N", 0.5, 0.3333, 0.2432], ["N", 0.6667, 0.6667, 0.2432], ["N", 0.8333, 1.0, 0.2432], ["N", 0.6667, 0.1667, 0.2432], ["N", 0.8333, 0.5, 0.2432], ["N", 0.0, 0.8333, 0.2432], ["N", 1.0, 0.3333, 0.2432], ["H", 0.3333, 1.0, 0.2657], ["H", 0.1667, 0.1667, 0.2657], ["H", 0.3333, 0.5, 0.2657], ["H", 0.5, 0.8333, 0.2657], ["H", 0.6667, 0.6667, 0.2657], ["H", 0.6667, 0.1667, 0.2657], ["H", 0.8333, 0.5, 0.2657], ["H", 0.0, 0.8333, 0.2657], ["H", 1.0, 0.3333, 0.2657], ["O", 0.2458, 0.2413, 0.8992], ["Ta", 0.6529, 0.0237, 0.6794], ["O", 0.6116, 0.9419, 0.8348], ["Ta", 0.1746, 0.8419, 0.9186], ["O", 0.8426, 0.2338, 0.7466], ["O", 0.1804, 0.8476, 0.9591], ["O", 0.5599, 0.4738, 0.8384], ["Dy", 0.8611, 0.7019, 0.8151], ["O", 0.1885, 0.9951, 0.7722], ["O", 0.3806, 0.5151, 0.911], ["O", 0.4587, 0.902, 0.703], ["O", 0.6705, 0.351, 0.7947], ["O", 0.1653, 0.3375, 0.6585], ["O", 0.672, 0.8739, 0.6583], ["Ta", 0.1691, 0.1931, 0.6816], ["O", 0.0942, 0.5355, 0.7562], ["O", 0.3696, 0.003, 0.911], ["O", 0.7524, 0.0633, 0.8793], ["Ta", 0.1678, 0.107, 0.8695], ["O", 0.0013, 0.2867, 0.9104], ["O", 0.6728, 0.6729, 0.9143], ["O", 0.3547, 0.1939, 0.9589], ["O", 0.2999, 0.1431, 0.8393], ["Dy", 0.5266, 0.9923, 0.8752], ["O", 0.4481, 0.638, 0.8333], ["O", 0.5998, 0.235, 0.8517], ["Dy", 0.7688, 0.0235, 0.7588], ["O", 0.4889, 0.0292, 0.9646], ["O", 0.4213, 0.3536, 0.791], ["Ta", 0.3662, 0.3474, 0.933], ["O", 0.2097, 0.8139, 0.66], ["O", 0.9248, 0.9472, 0.7404], ["O", 0.6766, 0.3761, 0.6568], ["O", 0.6631, 0.3197, 0.9606], ["O", 0.2175, 0.0966, 0.7129], ["O", 0.0077, 0.0991, 0.8565], ["O", 0.8566, 0.0166, 0.8013], ["Ta", 0.0226, 0.6422, 0.7413], ["Dy", 0.8116, 0.831, 0.6957], ["O", 0.2721, 0.5879, 0.7081], ["O", 0.9604, 0.7453, 0.9183], ["O", 0.8659, 0.5267, 0.8355], ["O", 0.5158, 0.3289, 0.9163], ["Dy", 0.4344, 0.8022, 0.8064], ["O", 0.1317, 0.9468, 0.8883], ["O", 0.9033, 0.4728, 0.7179], ["O", 0.0651, 0.8783, 0.8274], ["O", 0.3236, 0.1916, 0.6587], ["Dy", 0.9235, 0.2964, 0.6987], ["Ta", 0.1125, 0.076, 0.7482], ["O", 0.2087, 0.3464, 0.9571], ["Ta", 0.2916, 0.7585, 0.6891], ["Ta", 0.2468, 0.9472, 0.8146], ["O", 0.7743, 0.8218, 0.8483], ["Dy", 0.5871, 0.6547, 0.8688], ["O", 0.6676, 0.8119, 0.96], ["O", 0.6688, 0.6648, 0.7903], ["O", 0.1406, 0.2318, 0.768], ["O", 0.0193, 0.0292, 0.6626], ["Ta", 0.8168, 0.5302, 0.6836], ["O", 0.2566, 0.8175, 0.7887], ["O", 0.9326, 0.6635, 0.7724], ["Dy", 0.1509, 0.4897, 0.9289], ["O", 0.8623, 0.2394, 0.837], ["O", 0.4916, 0.5061, 0.6555], ["O", 0.3444, 0.9002, 0.8427], ["O", 0.5181, 0.7943, 0.9015], ["O", 0.992, 0.5003, 0.9568], ["O", 0.3812, 0.5886, 0.7772], ["O", 0.0657, 0.2215, 0.7121], ["O", 0.5155, 0.0473, 0.656], ["O", 0.3413, 0.3844, 0.7071], ["Dy", 0.2194, 0.4377, 0.7482], ["O", 0.1979, 0.7869, 0.7234], ["O", 0.974, 0.9422, 0.9637], ["O", 0.4943, 0.5074, 0.9591], ["O", 0.6622, 0.4387, 0.7094], ["O", 0.4946, 0.1773, 0.7348], ["Ta", 0.8111, 0.0137, 0.84], ["O", 0.9173, 0.699, 0.7094], ["Ta", 0.4924, 0.5442, 0.8024], ["Ta", 0.5112, 0.6882, 0.9343], ["O", 0.355, 0.6647, 0.958], ["O", 0.6523, 0.147, 0.9153], ["O", 0.8253, 0.1584, 0.6583], ["O", 0.9592, 0.493, 0.6628], ["O", 0.185, 0.6903, 0.9074], ["Ta", 0.8024, 0.3542, 0.8529], ["O", 0.5864, 0.6761, 0.7062], ["O", 0.6895, 0.1932, 0.6994], ["O", 0.8012, 0.6504, 0.9632], ["O", 0.3643, 0.6751, 0.659], ["O", 0.7446, 0.9837, 0.7101], ["Ta", 0.5124, 0.2807, 0.8166], ["O", 0.8129, 0.6735, 0.659], ["O", 0.5447, 0.933, 0.7685], ["O", 0.8482, 0.4107, 0.8919], ["Dy", 0.7061, 0.3207, 0.7477], ["Ta", 0.5134, 0.1596, 0.9367], ["Ta", 0.425, 0.5581, 0.6873], ["O", 0.8216, 0.1421, 0.9592], ["Dy", 0.5058, 0.2342, 0.6886], ["O", 0.4311, 0.1016, 0.7977], ["Ta", 0.8363, 0.1301, 0.918], ["Dy", 0.8148, 0.4975, 0.9324], ["O", 0.8662, 0.9744, 0.916], ["Ta", 0.8497, 0.8147, 0.9368], ["Dy", 0.3838, 0.9713, 0.7506]]}, "structure_after_r2scan": {"lattice_angstrom": [[9.567, 5.524, 0.0], [-9.567, 5.524, 0.0], [0.0, 0.0, 45.345]], "sites_fractional": [["Ga", 0.9931, 0.5011, 0.622], ["Ga", 0.1705, 0.833, 0.6207], ["Ga", 0.0021, 0.0062, 0.6207], ["Ga", 0.1671, 0.3396, 0.6178], ["Ga", 0.3368, 0.6701, 0.618], ["Ga", 0.3321, 0.1723, 0.6186], ["Ga", 0.5003, 0.5023, 0.616], ["Ga", 0.666, 0.8396, 0.6184], ["Ga", 0.4992, 0.0083, 0.6164], ["Ga", 0.6683, 0.34, 0.6178], ["Ga", 0.8299, 0.6712, 0.6187], ["Ga", 0.834, 0.1696, 0.618], ["N", 0.1644, 0.664, 0.606], ["N", 0.3288, 0.0031, 0.6048], ["N", 0.165, 0.1705, 0.6046], ["N", 0.3329, 0.5036, 0.6035], ["N", 0.4995, 0.8393, 0.604], ["N", 0.4992, 0.3345, 0.6037], ["N", 0.6664, 0.6734, 0.604], ["N", 0.8369, 0.0034, 0.6046], ["N", 0.6699, 0.174, 0.6036], ["N", 0.835, 0.5078, 0.6044], ["N", 0.0037, 0.8382, 0.6072], ["N", 0.999, 0.3392, 0.6055], ["Ga", 0.1656, 0.6656, 0.5624], ["Ga", 0.332, 0.0002, 0.5616], ["Ga", 0.1661, 0.1667, 0.5617], ["Ga", 0.3329, 0.5004, 0.561], ["Ga", 0.5001, 0.8339, 0.5612], ["Ga", 0.4998, 0.3329, 0.5611], ["Ga", 0.6672, 0.668, 0.5613], ["Ga", 0.8344, 0.0005, 0.5617], ["Ga", 0.6676, 0.1681, 0.5611], ["Ga", 0.8343, 0.5012, 0.5617], ["Ga", 0.001, 0.8345, 0.5627], ["Ga", 0.9998, 0.3348, 0.5621], ["N", 0.0, 0.5, 0.5474], ["N", 0.1667, 0.8333, 0.5474], ["N", 0.0, 0.0, 0.5474], ["N", 0.1667, 0.3333, 0.5474], ["N", 0.3333, 0.6667, 0.5474], ["N", 0.3333, 0.1667, 0.5474], ["N", 0.5, 0.5, 0.5474], ["N", 0.6667, 0.8333, 0.5474], ["N", 0.5, 0.0, 0.5474], ["N", 0.6667, 0.3333, 0.5474], ["N", 0.8333, 0.6667, 0.5474], ["N", 0.8333, 0.1667, 0.5474], ["Ga", 0.0, 0.5, 0.5042], ["Ga", 0.1667, 0.8333, 0.5042], ["Ga", 0.0, 0.0, 0.5042], ["Ga", 0.1667, 0.3333, 0.5042], ["Ga", 0.3333, 0.6667, 0.5042], ["Ga", 0.3333, 0.1667, 0.5042], ["Ga", 0.5, 0.5, 0.5042], ["Ga", 0.6667, 0.8333, 0.5042], ["Ga", 0.5, 0.0, 0.5042], ["Ga", 0.6667, 0.3333, 0.5042], ["Ga", 0.8333, 0.6667, 0.5042], ["Ga", 0.8333, 0.1667, 0.5042], ["N", 0.1667, 0.6667, 0.4901], ["N", 0.3333, 1.0, 0.4901], ["N", 0.1667, 0.1667, 0.4901], ["N", 0.3333, 0.5, 0.4901], ["N", 0.5, 0.8333, 0.4901], ["N", 0.5, 0.3333, 0.4901], ["N", 0.6667, 0.6667, 0.4901], ["N", 0.8333, 1.0, 0.4901], ["N", 0.6667, 0.1667, 0.4901], ["N", 0.8333, 0.5, 0.4901], ["N", 0.0, 0.8333, 0.4901], ["N", 1.0, 0.3333, 0.4901], ["Ga", 0.1667, 0.6667, 0.4469], ["Ga", 0.3333, 1.0, 0.4469], ["Ga", 0.1667, 0.1667, 0.4469], ["Ga", 0.3333, 0.5, 0.4469], ["Ga", 0.5, 0.8333, 0.4469], ["Ga", 0.5, 0.3333, 0.4469], ["Ga", 0.6667, 0.6667, 0.4469], ["Ga", 0.8333, 1.0, 0.4469], ["Ga", 0.6667, 0.1667, 0.4469], ["Ga", 0.8333, 0.5, 0.4469], ["Ga", 0.0, 0.8333, 0.4469], ["Ga", 1.0, 0.3333, 0.4469], ["N", 0.0, 0.5, 0.4328], ["N", 0.1667, 0.8333, 0.4328], ["N", 0.0, 0.0, 0.4328], ["N", 0.1667, 0.3333, 0.4328], ["N", 0.3333, 0.6667, 0.4328], ["N", 0.3333, 0.1667, 0.4328], ["N", 0.5, 0.5, 0.4328], ["N", 0.6667, 0.8333, 0.4328], ["N", 0.5, 0.0, 0.4328], ["N", 0.6667, 0.3333, 0.4328], ["N", 0.8333, 0.6667, 0.4328], ["N", 0.8333, 0.1667, 0.4328], ["Ga", 0.0, 0.5, 0.3897], ["Ga", 0.1667, 0.8333, 0.3897], ["Ga", 0.0, 0.0, 0.3897], ["Ga", 0.1667, 0.3333, 0.3897], ["Ga", 0.3333, 0.6667, 0.3897], ["Ga", 0.3333, 0.1667, 0.3897], ["Ga", 0.5, 0.5, 0.3897], ["Ga", 0.6667, 0.8333, 0.3897], ["Ga", 0.5, 0.0, 0.3897], ["Ga", 0.6667, 0.3333, 0.3897], ["Ga", 0.8333, 0.6667, 0.3897], ["Ga", 0.8333, 0.1667, 0.3897], ["N", 0.1667, 0.6667, 0.3755], ["N", 0.3333, 1.0, 0.3755], ["N", 0.1667, 0.1667, 0.3755], ["N", 0.3333, 0.5, 0.3755], ["N", 0.5, 0.8333, 0.3755], ["N", 0.5, 0.3333, 0.3755], ["N", 0.6667, 0.6667, 0.3755], ["N", 0.8333, 1.0, 0.3755], ["N", 0.6667, 0.1667, 0.3755], ["N", 0.8333, 0.5, 0.3755], ["N", 0.0, 0.8333, 0.3755], ["N", 1.0, 0.3333, 0.3755], ["H", 0.3333, 1.0, 0.353], ["H", 0.1667, 0.1667, 0.353], ["H", 0.3333, 0.5, 0.353], ["H", 0.5, 0.8333, 0.353], ["H", 0.6667, 0.6667, 0.353], ["H", 0.6667, 0.1667, 0.353], ["H", 0.8333, 0.5, 0.353], ["H", 0.0, 0.8333, 0.353], ["H", 1.0, 0.3333, 0.353], ["Ga", 0.999, 0.4959, 0.9977], ["Ga", 0.1673, 0.8311, 0.9997], ["Ga", 0.9983, 0.9911, 0.0017], ["Ga", 0.1701, 0.3291, 0.9978], ["Ga", 0.3354, 0.6636, 0.9993], ["Ga", 0.3335, 0.1633, 0.0001], ["Ga", 0.5016, 0.4978, 0.9997], ["Ga", 0.6683, 0.8301, 0.0008], ["Ga", 0.4996, 0.999, 0.0033], ["Ga", 0.6668, 0.328, 0.0006], ["Ga", 0.8311, 0.6613, 0.0024], ["Ga", 0.8319, 0.1605, 0.999], ["N", 0.1677, 0.6628, 0.0126], ["N", 0.3299, 0.9975, 0.0152], ["N", 0.1656, 0.1621, 0.0133], ["N", 0.3334, 0.4965, 0.0137], ["N", 0.5005, 0.8304, 0.0139], ["N", 0.5005, 0.3311, 0.014], ["N", 0.6642, 0.6629, 0.0153], ["N", 0.8332, 0.996, 0.0145], ["N", 0.6701, 0.1647, 0.0152], ["N", 0.8343, 0.4943, 0.0142], ["N", 0.001, 0.8256, 0.0155], ["N", 0.0022, 0.3297, 0.012], ["Ga", 0.1665, 0.666, 0.0564], ["Ga", 0.332, 0.9998, 0.0577], ["Ga", 0.1667, 0.1668, 0.0568], ["Ga", 0.3332, 0.4993, 0.0567], ["Ga", 0.5, 0.8323, 0.0573], ["Ga", 0.5003, 0.3335, 0.057], ["Ga", 0.6658, 0.666, 0.0577], ["Ga", 0.8331, 0.9998, 0.0573], ["Ga", 0.6681, 0.1672, 0.0576], ["Ga", 0.8339, 0.499, 0.0571], ["Ga", 0.0005, 0.8322, 0.0578], ["Ga", 0.0006, 0.333, 0.0559], ["N", 0.0, 0.5, 0.0714], ["N", 0.1667, 0.8333, 0.0714], ["N", 0.0, 0.0, 0.0714], ["N", 0.1667, 0.3333, 0.0714], ["N", 0.3333, 0.6667, 0.0714], ["N", 0.3333, 0.1667, 0.0714], ["N", 0.5, 0.5, 0.0714], ["N", 0.6667, 0.8333, 0.0714], ["N", 0.5, 0.0, 0.0714], ["N", 0.6667, 0.3333, 0.0714], ["N", 0.8333, 0.6667, 0.0714], ["N", 0.8333, 0.1667, 0.0714], ["Ga", 0.0, 0.5, 0.1146], ["Ga", 0.1667, 0.8333, 0.1146], ["Ga", 0.0, 0.0, 0.1146], ["Ga", 0.1667, 0.3333, 0.1146], ["Ga", 0.3333, 0.6667, 0.1146], ["Ga", 0.3333, 0.1667, 0.1146], ["Ga", 0.5, 0.5, 0.1146], ["Ga", 0.6667, 0.8333, 0.1146], ["Ga", 0.5, 0.0, 0.1146], ["Ga", 0.6667, 0.3333, 0.1146], ["Ga", 0.8333, 0.6667, 0.1146], ["Ga", 0.8333, 0.1667, 0.1146], ["N", 0.1667, 0.6667, 0.1287], ["N", 0.3333, 1.0, 0.1287], ["N", 0.1667, 0.1667, 0.1287], ["N", 0.3333, 0.5, 0.1287], ["N", 0.5, 0.8333, 0.1287], ["N", 0.5, 0.3333, 0.1287], ["N", 0.6667, 0.6667, 0.1287], ["N", 0.8333, 1.0, 0.1287], ["N", 0.6667, 0.1667, 0.1287], ["N", 0.8333, 0.5, 0.1287], ["N", 0.0, 0.8333, 0.1287], ["N", 1.0, 0.3333, 0.1287], ["Ga", 0.1667, 0.6667, 0.1718], ["Ga", 0.3333, 1.0, 0.1718], ["Ga", 0.1667, 0.1667, 0.1718], ["Ga", 0.3333, 0.5, 0.1718], ["Ga", 0.5, 0.8333, 0.1718], ["Ga", 0.5, 0.3333, 0.1718], ["Ga", 0.6667, 0.6667, 0.1718], ["Ga", 0.8333, 1.0, 0.1718], ["Ga", 0.6667, 0.1667, 0.1718], ["Ga", 0.8333, 0.5, 0.1718], ["Ga", 0.0, 0.8333, 0.1718], ["Ga", 1.0, 0.3333, 0.1718], ["N", 0.0, 0.5, 0.1859], ["N", 0.1667, 0.8333, 0.1859], ["N", 0.0, 0.0, 0.1859], ["N", 0.1667, 0.3333, 0.1859], ["N", 0.3333, 0.6667, 0.1859], ["N", 0.3333, 0.1667, 0.1859], ["N", 0.5, 0.5, 0.1859], ["N", 0.6667, 0.8333, 0.1859], ["N", 0.5, 0.0, 0.1859], ["N", 0.6667, 0.3333, 0.1859], ["N", 0.8333, 0.6667, 0.1859], ["N", 0.8333, 0.1667, 0.1859], ["Ga", 0.0, 0.5, 0.2291], ["Ga", 0.1667, 0.8333, 0.2291], ["Ga", 0.0, 0.0, 0.2291], ["Ga", 0.1667, 0.3333, 0.2291], ["Ga", 0.3333, 0.6667, 0.2291], ["Ga", 0.3333, 0.1667, 0.2291], ["Ga", 0.5, 0.5, 0.2291], ["Ga", 0.6667, 0.8333, 0.2291], ["Ga", 0.5, 0.0, 0.2291], ["Ga", 0.6667, 0.3333, 0.2291], ["Ga", 0.8333, 0.6667, 0.2291], ["Ga", 0.8333, 0.1667, 0.2291], ["N", 0.1667, 0.6667, 0.2432], ["N", 0.3333, 1.0, 0.2432], ["N", 0.1667, 0.1667, 0.2432], ["N", 0.3333, 0.5, 0.2432], ["N", 0.5, 0.8333, 0.2432], ["N", 0.5, 0.3333, 0.2432], ["N", 0.6667, 0.6667, 0.2432], ["N", 0.8333, 1.0, 0.2432], ["N", 0.6667, 0.1667, 0.2432], ["N", 0.8333, 0.5, 0.2432], ["N", 0.0, 0.8333, 0.2432], ["N", 1.0, 0.3333, 0.2432], ["H", 0.3333, 1.0, 0.2657], ["H", 0.1667, 0.1667, 0.2657], ["H", 0.3333, 0.5, 0.2657], ["H", 0.5, 0.8333, 0.2657], ["H", 0.6667, 0.6667, 0.2657], ["H", 0.6667, 0.1667, 0.2657], ["H", 0.8333, 0.5, 0.2657], ["H", 0.0, 0.8333, 0.2657], ["H", 1.0, 0.3333, 0.2657], ["O", 0.2354, 0.2247, 0.8989], ["Ta", 0.65, 0.0218, 0.6793], ["O", 0.6098, 0.9364, 0.8341], ["Ta", 0.174, 0.834, 0.9185], ["O", 0.8288, 0.2291, 0.7477], ["O", 0.1803, 0.8404, 0.959], ["O", 0.5478, 0.4592, 0.839], ["Dy", 0.8756, 0.7191, 0.8157], ["O", 0.1834, 0.9888, 0.7724], ["O", 0.3716, 0.5031, 0.9113], ["O", 0.459, 0.9033, 0.7039], ["O", 0.6807, 0.3353, 0.8016], ["O", 0.1676, 0.3381, 0.6586], ["O", 0.672, 0.8736, 0.6584], ["Ta", 0.169, 0.1945, 0.682], ["O", 0.0914, 0.5295, 0.755], ["O", 0.37, 0.9939, 0.911], ["O", 0.7493, 0.0505, 0.8794], ["Ta", 0.1604, 0.0927, 0.8681], ["O", 0.993, 0.2835, 0.9098], ["O", 0.6707, 0.6645, 0.9139], ["O", 0.3519, 0.186, 0.9589], ["O", 0.308, 0.146, 0.84], ["Dy", 0.5276, 0.9896, 0.8751], ["O", 0.449, 0.6304, 0.8327], ["O", 0.5915, 0.2235, 0.8536], ["Dy", 0.7617, 0.0188, 0.7586], ["O", 0.4897, 0.0254, 0.9645], ["O", 0.4421, 0.353, 0.7886], ["Ta", 0.3566, 0.3341, 0.932], ["O", 0.2059, 0.8114, 0.6602], ["O", 0.9236, 0.9471, 0.7405], ["O", 0.6714, 0.375, 0.6573], ["O", 0.6628, 0.316, 0.9598], ["O", 0.2194, 0.0998, 0.7137], ["O", 0.0055, 0.0983, 0.856], ["O", 0.8588, 0.0172, 0.8003], ["Ta", 0.0209, 0.6402, 0.7413], ["Dy", 0.8136, 0.8322, 0.696], ["O", 0.2762, 0.5913, 0.7083], ["O", 0.9588, 0.7357, 0.9183], ["O", 0.8715, 0.5417, 0.8354], ["O", 0.5063, 0.3156, 0.9156], ["Dy", 0.4301, 0.7917, 0.8065], ["O", 0.1286, 0.9397, 0.8895], ["O", 0.8964, 0.4689, 0.7187], ["O", 0.0778, 0.901, 0.8305], ["O", 0.323, 0.191, 0.6594], ["Dy", 0.9138, 0.2898, 0.7006], ["Ta", 0.1116, 0.0752, 0.7487], ["O", 0.2025, 0.3367, 0.9569], ["Ta", 0.292, 0.7602, 0.6893], ["Ta", 0.2528, 0.9468, 0.8146], ["O", 0.7791, 0.8247, 0.8474], ["Dy", 0.5934, 0.664, 0.8682], ["O", 0.6642, 0.8024, 0.9597], ["O", 0.6753, 0.6615, 0.7916], ["O", 0.146, 0.2323, 0.7688], ["O", 0.0191, 0.0307, 0.6629], ["Ta", 0.8129, 0.5269, 0.6841], ["O", 0.2529, 0.8116, 0.789], ["O", 0.9326, 0.6596, 0.773], ["Dy", 0.1512, 0.4824, 0.9281], ["O", 0.855, 0.2357, 0.8366], ["O", 0.4916, 0.5081, 0.6556], ["O", 0.345, 0.8946, 0.8426], ["O", 0.5153, 0.782, 0.9007], ["O", 0.9925, 0.4932, 0.9565], ["O", 0.384, 0.5809, 0.7771], ["O", 0.0655, 0.2232, 0.7129], ["O", 0.5096, 0.0397, 0.6561], ["O", 0.3418, 0.3859, 0.7071], ["Dy", 0.22, 0.4351, 0.7479], ["O", 0.1974, 0.7849, 0.7235], ["O", 0.9714, 0.9334, 0.9636], ["O", 0.4892, 0.4977, 0.9584], ["O", 0.6589, 0.4371, 0.7104], ["O", 0.4992, 0.1772, 0.7368], ["Ta", 0.8114, 0.0175, 0.8389], ["O", 0.9161, 0.6968, 0.71], ["Ta", 0.4973, 0.5382, 0.8021], ["Ta", 0.5081, 0.6763, 0.934], ["O", 0.3547, 0.6589, 0.9579], ["O", 0.6526, 0.1412, 0.9154], ["O", 0.823, 0.1589, 0.6585], ["O", 0.9537, 0.4898, 0.6632], ["O", 0.182, 0.6812, 0.907], ["Ta", 0.7936, 0.3563, 0.8488], ["O", 0.5892, 0.678, 0.7063], ["O", 0.6832, 0.1907, 0.6988], ["O", 0.7993, 0.6413, 0.9628], ["O", 0.3643, 0.6761, 0.6591], ["O", 0.748, 0.9891, 0.71], ["Ta", 0.5068, 0.2737, 0.8192], ["O", 0.8136, 0.6739, 0.6596], ["O", 0.5388, 0.9217, 0.7688], ["O", 0.8322, 0.4055, 0.8883], ["Dy", 0.704, 0.3274, 0.7512], ["Ta", 0.5118, 0.1537, 0.9362], ["Ta", 0.4266, 0.5607, 0.6876], ["O", 0.8208, 0.1333, 0.9592], ["Dy", 0.5047, 0.2346, 0.6904], ["O", 0.4292, 0.0961, 0.7977], ["Ta", 0.8329, 0.1227, 0.9179], ["Dy", 0.8188, 0.4912, 0.9313], ["O", 0.8654, 0.9671, 0.9161], ["Ta", 0.8478, 0.8063, 0.9364], ["Dy", 0.3839, 0.9677, 0.7509]]}, "definitions": "The barrier for holes is the channel's valence edge less the insulator's, and that for electrons is the insulator's conduction edge less the channel's. By our own rule, the glass's valence edge passes over one filled level for every 20 anions, which in oxides usually puts it 0.2 to 0.7 eV under the highest, and with nitrogen can put it further. Its conduction edge passes over up to as many empty levels that are spread over fewer than ten atoms.", "run_times": ["r²SCAN and HSE06 on the channel's crystal in our DFT code (4 atoms): 11 s on 16 vCPUs (Intel Xeon).", "melt, quench and vibrations of the glass with PET-MAD, 6 runs (93 atoms): 1,343 to 2,155 s each on 4 vCPUs (AMD EPYC).", "r²SCAN relaxation of the glass in our DFT code, 6 runs (93 atoms): 147 to 464 s each on 16 vCPUs (AMD EPYC, Intel Xeon).", "levels of the glass in our DFT code, once with HSE06 and twice with dielectric-dependent PBE0, 6 runs (93 atoms): 203 to 456 s each on 16 vCPUs (AMD EPYC, Intel Xeon).", "melt and quench of the insulator on the channel with PET-MAD, 10 runs (276 atoms): 1,276 to 2,530 s each on 16 vCPUs (AMD EPYC).", "r²SCAN relaxation of the stack in our DFT code, 10 runs (366 atoms): 331 to 1,063 s each on 16 vCPUs (AMD EPYC, Intel Xeon)."]}